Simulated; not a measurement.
{"formula": "LaAg2SnSe4", "space_group": "P2/m", "property": "plasma frequency and Fermi velocity", "method": {"name": "r²SCAN+rVV10", "program": "The DFT code and BoltzTraP2 26.3.1", "known_error": "In our tests on 28 metals, its plasma frequencies missed the measured ones by 13% in the median and were mostly too high, most of all in the magnets Fe and FeSn, at 1.7 and 2.6 times the measured."}, "notes": ["BoltzTraP2 interpolated the bands from 786 irreducible k-points. The sums over the Fermi surface are at 300 K, without spin–orbit coupling. The plasma frequency is Drude's, unscreened. All electrons are taken to have one mean free path λ, which isn't calculated. Correlations that make electrons heavier are left out."], "values": {"plasma_frequency_eV": 3.06, "rms_fermi_velocity_1e5_m_per_s": 7.02, "resistivity_times_mean_free_path_1e-16_ohm_m2": 38.1, "lowest_plasma_frequency_eV": 2.54, "highest_plasma_frequency_eV": 3.52, "resistivity_times_mean_free_path_along_best_axis_1e-16_ohm_m2": 29.8, "resistivity_times_mean_free_path_along_worst_axis_1e-16_ohm_m2": 53.0}, "structure": {"cell": {"a": 6.816, "b": 4.203, "c": 7.297, "beta": 111.37}, "sites": [["Ag", "1a", 0, 0, 0], ["Ag", "1f", 0, 0.5, 0.5], ["La", "1e", 0.5, 0.5, 0], ["Sn", "1g", 0.5, 0, 0.5], ["Se", "2m", 0.2418, 0, 0.7337], ["Se", "2n", 0.2381, 0.5, 0.2537]], "relaxed_in": "r²SCAN+rVV10", "starting_structure": "a calculated one from the Alexandria database"}, "ground_state": {"method": "r²SCAN+rVV10", "program": "dft", "energy_above_hull_meV_per_atom": 87, "magnetic_order": "none"}, "notes_on_the_results": {"notes": ["The plasma frequency is 3.52 eV along c, 3.04 along b and 2.54 normal to the bc plane, with a root mean square of 3.06. On their own k-mesh, these sums have 0.18 states per eV and atom at the Fermi level.", "The resistivity times λ is 29.8 × 10⁻¹⁶ Ω m² at 3° from c, 37.9 along b and 53.0 at 3° from the normal to the bc plane, with a harmonic mean of 38.1."]}, "run_times": {"this_property": ["r²SCAN+rVV10 single point with band energies, 5 runs (8 atoms, 240 k-points): from 9 s (bands at 113 k-points) to 21 s (bands at 786 k-points) on 16 vCPUs (AMD EPYC), summing to 75 s.", "BoltzTraP2, band interpolation and Boltzmann transport, 3 runs (8 atoms, 3 bands): from 4 s (113 irreducible k-points) to 6 s (786 irreducible k-points) on 4 vCPUs (AMD EPYC), summing to 14 s.", "Together these used 21 vCPU-minutes."]}}